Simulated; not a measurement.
{"formula": "AgNbO3", "space_group": "Pbcm", "property": "relaxed structure and ground state", "method": {"name": "revPBE+D3", "program": "dft", "in_general": "The crystal is relaxed with density functional theory in a plane-wave PAW code, using revPBE+D3, with spin. That is revPBE, a GGA functional, with the D3(BJ) correction for dispersion forces. DFT starts from a learned potential's guess (PET-MAD or PET-OMat) where that lies near the starting structure, and from the starting structure too where the guess goes far. A few collinear magnetic orders are tried wherever a moment survives, and the relaxation keeps the starting symmetry unless such an order lowers it. All this is at 0 K, for perfectly ordered crystals, without zero-point energy, spin–orbit coupling or a Hubbard U."}, "structure": {"cell": {"a": 5.585, "b": 5.651, "c": 15.583}, "sites": [["Ag", "4c", 0.2422, 0.25, 0], ["Ag", "4d", 0.2397, 0.2214, 0.25], ["Nb", "8e", 0.2567, 0.7151, 0.125], ["O", "4c", 0.8103, 0.25, 0], ["O", "4d", 0.3068, 0.7705, 0.25], ["O", "8e", 0.0413, 0.0364, 0.6402], ["O", "8e", 0.4604, 0.039, 0.1097]], "relaxed_in": "revPBE+D3", "starting_structure": "a measured one from the Crystallography Open Database", "before_relaxation": {"space_group": "Pbcm", "cell": {"a": 5.546, "b": 5.603, "c": 15.636}, "sites": [["Ag", "4c", 0.2445, 0.25, 0], ["Ag", "4d", 0.2423, 0.2274, 0.25], ["Nb", "8e", 0.2548, 0.7234, 0.125], ["O", "4c", 0.8043, 0.25, 0], ["O", "4d", 0.3022, 0.7664, 0.25], ["O", "8e", 0.0334, 0.0273, 0.6387], ["O", "8e", 0.4662, 0.0364, 0.1113]]}}, "values": {"volume_Å3_per_atom": 12.3, "density_g_per_cm3": 6.72, "formation_energy_eV_per_atom": -1.737, "band_gap_eV": 1.8, "least_direct_gap_eV": 1.84, "magnetic_order": "none"}, "measured": ["Measured at 292 K: a = 5.546 Å, b = 5.603 Å and c = 15.636 Å (Fábry et al., Acta Crystallographica C, 2000; COD 1100916). The relaxed volume is 1.2% larger. In the measured cell, the relaxed fractional coordinates put every atom within 0.08 Å of its measured place."], "notes_on_the_results": {"notes": ["Relaxed AgNbO₃: space group Pbcm, 40 atoms in the primitive cell, 12.30 Å³ per atom, 6.72 g/cm³", "Neighbours: Ag1 has 9 O (3 at 2.41 and 6 at 2.74 to 2.89 Å) [3 more O at 3.15 to 3.17 Å]. Ag2 has 8 O at 2.46 to 2.74 Å [2 more O at 3.06 to 3.13 Å]. Nb has 6 O at 1.88 to 2.19 Å [NbO₆ octahedron, uneven bonds, angles 83 to 99°]. O1 has 2 Nb at 1.99 Å (158° apart) and 3 Ag (1 at 2.41 and 2 at 2.84 Å). O2 has 2 Nb at 1.99 Å (156° apart) and 2 Ag at 2.55 and 2.58 Å. O3 has 2 Nb at 1.88 and 2.19 Å (163° apart) and 3 Ag (1 at 2.46 and 2 at 2.74 Å). O4 has 2 Nb at 1.88 and 2.17 Å (151° apart) and 3 Ag (1 at 2.41, 1 at 2.71 and 1 at 2.89 Å). The shortest Ag–Nb distance is 3.27 Å, Ag–Ag 3.89 Å and Nb–Nb 3.90 Å.", "Formation energy: −1.737 eV per atom, from fcc Ag (space group Fm-3m), bcc Nb (space group Im-3m) and O₂ molecules.", "Magnetism: no moments survive from a start with parallel spins.", "Band gap (revPBE+D3): 1.80 eV, indirect, from a point near k = (0.43, 0.12, 0.08) to a point near k = (0.5, 0.48, 0). The least direct gap is 1.84 eV, at a point near k = (0.5, 0.47, 0). Here k is in the reciprocal axes of the conventional cell."]}, "run_times": {"this_calculation": ["The learned potential PET-MAD, first guess at the structure, which DFT may not use (40 atoms): 9 s on 4 vCPUs (AMD EPYC).", "revPBE+D3 single point (40 atoms, 18 k-points, spin-polarised): 25 s on 4 vCPUs (AMD EPYC).", "revPBE+D3 single point (40 atoms, 80 k-points): 11 s on 16 vCPUs (AMD EPYC).", "revPBE+D3 relaxation (40 atoms, 18 k-points, 7 steps): 15 s on 16 vCPUs (Intel Xeon).", "revPBE+D3 single point with band energies, 3 runs (40 atoms, 18 k-points): from 11 s (bands at 27 k-points) to 17 s (bands at 47 k-points) on 16 vCPUs (AMD EPYC), summing to 41 s.", "revPBE+D3 single point with band energies, 2 runs (40 atoms, 18 k-points): 20 s (bands at 5 k-points) and 23 s (bands at 8 k-points) on 4 vCPUs (AMD EPYC).", "s-dftd3, D3 dispersion energies at several volumes (40 atoms): 1 s on 4 vCPUs (AMD EPYC).", "Together these used 23 vCPU-minutes."]}}